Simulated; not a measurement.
{"formula": "Ca2Cu4AuGe3", "space_group": "P-4m2", "property": "plasma frequency and Fermi velocity", "method": {"name": "r²SCAN", "program": "The DFT code and BoltzTraP2 26.3.1", "known_error": "In our tests on 28 metals, its plasma frequencies missed the measured ones by 13% in the median and were mostly too high, most of all in the magnets Fe and FeSn, at 1.7 and 2.6 times the measured."}, "notes": ["BoltzTraP2 interpolated the bands from 720 irreducible k-points. The sums over the Fermi surface are at 300 K, without spin–orbit coupling. The plasma frequency is Drude's, unscreened. All electrons are taken to have one mean free path λ, which isn't calculated. Correlations that make electrons heavier are left out."], "structure": {"cell": {"a": 4.159, "c": 10.167}, "sites": [["Ca", "2g", 0, 0.5, 0.2432], ["Cu", "1a", 0, 0, 0], ["Cu", "1b", 0.5, 0.5, 0], ["Cu", "2g", 0, 0.5, 0.6411], ["Au", "1c", 0.5, 0.5, 0.5], ["Ge", "1d", 0, 0, 0.5], ["Ge", "2g", 0, 0.5, 0.8726]], "relaxed_in": "r²SCAN", "starting_structure": "a calculated one from the Alexandria database"}, "values": {"plasma_frequency_eV": 5.12, "rms_fermi_velocity_1e5_m_per_s": 6.98, "resistivity_times_mean_free_path_1e-16_ohm_m2": 13.8, "lowest_plasma_frequency_eV": 3.73, "highest_plasma_frequency_eV": 5.69, "resistivity_times_mean_free_path_along_best_axis_1e-16_ohm_m2": 11.5, "resistivity_times_mean_free_path_along_worst_axis_1e-16_ohm_m2": 23.4}, "ground_state": {"method": "r²SCAN", "program": "dft", "energy_above_hull_meV_per_atom": 78, "magnetic_order": "none"}, "notes_on_the_results": {"notes": ["The plasma frequency is 5.69 eV in the ab plane and 3.73 along c, with a root mean square of 5.12. On their own k-mesh, these sums have 0.36 states per eV and atom at the Fermi level.", "The resistivity times λ is 11.5 × 10⁻¹⁶ Ω m² in the ab plane and 23.4 along c, with a harmonic mean of 13.8."]}, "run_times": {"this_property": ["r²SCAN single point with band energies (10 atoms, 256 k-points, bands at 50 k-points): 41 s on 4 vCPUs (Intel Xeon).", "r²SCAN single point with band energies, 6 runs (10 atoms, 256 k-points): from 10 s (bands at 126 k-points) to 34 s (bands at 320 k-points) on 16 vCPUs, summing to 2.4 min.", "BoltzTraP2, band interpolation and Boltzmann transport, 4 runs (10 atoms, 7 bands): from 11 s (50 irreducible k-points) to 17 s (720 irreducible k-points) on 4 vCPUs (AMD EPYC), summing to 51 s.", "Together these used 44 vCPU-minutes."]}}